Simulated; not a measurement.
{"step": "SiH3Cl* → SiH3* + Cl*", "covered_by": "C6H6*, 3 in the cell, or 1.8 a nm²", "abbreviations": {"C6H6": "benzene, C6H6"}, "face": "tetragonal MoSi₂(112)", "about": "Part of a network of reactions for the thermal atomic layer deposition of MoSi2 on itself. The slab was cut from the crystal at rev-vdW-DF2's lattice (a = 3.215, c = 7.867 Å), and is 8.3 Å thick, with its lowest 57% of atoms held and Si outermost. In rev-vdW-DF2 it had the lowest surface energy of 19 endings of 9 low-index faces that aren't polar, each in its smallest cell, at chemical potentials midway between those of the film's equilibria with its two neighbouring solids. In rev-vdW-DF2's tests of this slab with Cl, CO and an adatom, a finer k-mesh than the energies' moved an energy of adsorption by up to 0.02 eV (1.8%), a wider cell (where the site was the same) by 0.03 eV (2.3%), and more held layers by 0.09 eV (7.4%), where the percentages are of those energies' mean size. Its outer atoms shift off their symmetric places, in patterns that lie within 0.02 eV a cell of one another. The film is taken to be this form of the crystal, though it may grow in another, or be amorphous.", "method": "Plane-wave PAW DFT in our DFT code. rev-vdW-DF2 made the structures and vibrations, from starts that learned potentials proposed, and r²SCAN+rVV10, optB88-vdW and RPBE are single points on those structures. optB88-vdW is close kin to rev-vdW-DF2, so their agreement shows little. RPBE has no dispersion, so it binds large fragments too weakly, to the slab and to each other. A star marks what is adsorbed. Energies are electronic, with no zero-point energy unless they say so. PET-MAD ran with D3 dispersion. The slab is Mo32Si80, with its lowest 64 atoms held, in a cell of 1.65 nm² by 25 Å, with a dipole correction. Its k-mesh is 2×2 shifted for structures and 2×2 shifted for energies, which are extrapolated from a Gaussian smearing of 0.2 eV. Each energy had a search for lower electronic states. rev-vdW-DF2's also tested for a magnet, and the other methods have spin only where it found one. In a bond or a structure the slab's atoms are marked (s) and the layer's (l), and z is from the slab's highest atom under the layer alone. Atoms count as bonded within 1.22 times the sum of their covalent radii plus 0.1 Å, and hollows of different stacking aren't told apart. Wavenumbers are with the slab held still, so by the reduced mass the stretch of a bond to one of its atoms is too low, by up to about half where that atom is much the lighter. The layer is held still too, so the stretch of a heavy atom's bond to one of its light atoms can be several times too low. The layer's copies are spectators, and whatever the equation names is added to them. Every structure has that same count, which stay whole on the slab but are arranged anew, and its energy is taken against the layer alone, as its own search arranged it, which needn't be the lowest way. What is added can squeeze the spectators into the rest of a small cell, which can cost more than on a wide face at this coverage. Only a metal atom that is added, bare or in a complex, may bond to spectators, and not if one of its ligands is their like. Any other bond to one counts as another species, and so as another step. Whether such a layer would form, or last at a process's temperature, isn't tested here. Each reactant and product is at its lowest found, in a cell of its own with the whole layer. But SiH3Cl* was sought by landing the free molecule, so a lower form may lie behind a barrier. A path may pass through such a form, and the values still count from the given one.", "the_layer_alone_in_rev-vdW-DF2": {"copies_by_their_bonds": {"C to 1 Si (×2)": 3}}, "search": "The learned potential PET-MAD began 18 scans and 40 guesses with the bonds half made, tried tops in 96 further arrangements of the spectators, and refined the lowest. DFT tried 2 of its lowest paths, and a lower one may exist. Moves between sites, of the spectators too, are taken to be faster than the step.", "known_errors": ["Against 15 barriers of small molecules on Ru, Rh, Ir and NiAl, derived from measurements (three are those of functionals that match molecular beams, one of them RPBE), the mean absolute error was 0.41 eV (46% of the mean size) in rev-vdW-DF2, 0.50 (55%) in r²SCAN+rVV10, 0.35 (39%) in optB88-vdW and 0.16 (18%) in RPBE. On average rev-vdW-DF2 put the 7 from the gas 0.56 eV (77%) too low, the 5 splittings on the surface 0.29 eV (31%) too low and the 3 recombinations 0.28 eV (22%) too high. In rev-vdW-DF2, 29 differences between them of over 0.2 eV (0.87 on average) were 58% off, and 86% had the right sign. So rev-vdW-DF2 missed our pass mark (0.2 eV and 25%, with differences under 50% off and 85% right in sign). RPBE met it. Trends between faces are barely tested. No measured case had a halogen, a precursor or a large ligand, or was on Mo or a silicide.", "That check is of clean faces. Among spectators only two values were checked, water's binding among O on Ru and CO's barrier to burning among O on Rh (with 0.44 of a layer, against the measured 0.5), and the mean absolute error was 0.18 eV (20% of the mean size) in rev-vdW-DF2, 0.33 (37%) in r²SCAN+rVV10, 0.18 (21%) in optB88-vdW and 0.27 (30%) in RPBE. These are too few for a pass.", "A lower arrangement may exist. A fragment that is no step's reactant has seldom had such a start.", "Of 161 random states and tops on covered faces, a search twice as long from another seed found one lower by over 0.1 eV for 29 (18%), by 1.12 eV at most, and only a higher one for 25. It found one for 1 of the 2 that had none.", "In 14 random cases with no spin in the narrower cells, VASP's r²SCAN+rVV10 gave the saddles' heights over their two ends within 0.008 eV of this program's on average (1.0% of their mean size), and 0.04 eV at worst."], "outcome": "The top is a saddle that was converged on DFT's forces, with a negative curvature along its mode. DFT relaxations from its two sides gave the structures before and after it. Those could stop at 0.05 eV/Å, so either may be a shelf and no true minimum.", "top_above_the_reactants_eV": {"covered": {"rev-vdW-DF2": 0.62, "r²SCAN+rVV10": 0.76, "optB88-vdW": 0.7, "RPBE": 0.79, "range": "0.17 eV, 24% of their mean size (0.14 eV without RPBE)"}, "clean": {"rev-vdW-DF2": 0.34, "r²SCAN+rVV10": 0.41, "optB88-vdW": 0.41, "RPBE": 0.52}}, "top_above_the_free_molecule_eV": {"covered": {"rev-vdW-DF2": 0.19, "r²SCAN+rVV10": 0.34, "optB88-vdW": 0.17, "RPBE": 0.99, "range": "0.82 eV, 194% of their mean size (0.17 eV without RPBE)", "signs": "agree"}, "clean": {"rev-vdW-DF2": 0.0, "r²SCAN+rVV10": 0.06, "optB88-vdW": 0.01, "RPBE": 0.66}}, "top_above_the_products_eV": {"covered": {"rev-vdW-DF2": 1.46, "r²SCAN+rVV10": 1.61, "optB88-vdW": 1.52, "RPBE": 1.57, "range": "0.15 eV, 10% of their mean size (0.15 eV without RPBE)"}, "clean": {"rev-vdW-DF2": 1.53, "r²SCAN+rVV10": 1.73, "optB88-vdW": 1.6, "RPBE": 1.74}}, "reaction_energy_eV": {"covered": {"rev-vdW-DF2": -0.83, "r²SCAN+rVV10": -0.86, "optB88-vdW": -0.82, "RPBE": -0.78, "range": "0.08 eV, 10% of their mean size (0.04 eV without RPBE)", "signs": "agree"}, "clean": {"rev-vdW-DF2": -1.19, "r²SCAN+rVV10": -1.32, "optB88-vdW": -1.19, "RPBE": -1.22}}, "rise_of_the_top_from_the_clean_face_eV": {"rev-vdW-DF2": 0.19, "r²SCAN+rVV10": 0.28, "optB88-vdW": 0.15, "RPBE": 0.33, "range": "0.18 eV, 76% of their mean size (0.13 eV without RPBE)", "signs": "agree"}, "rates": {"about": "By transition-state theory, at kT/h over the highest in free energy of the top and the two sides, with no tunnelling, diffusion or count of equivalent paths. Where two fragments meet, a constant is per site, and is to be multiplied by both coverages. The adsorbate's atoms vibrate harmonically on a rigid slab, with imaginary modes and those under 50 cm⁻¹ raised to that, which understates the entropy of what is loosely bound. They leave out the layer's own vibrations and the entropy of its arrangements.", "°C": [200, 300, 400], "forward": {"rev-vdW-DF2_zero_point_change_to_the_top_eV": -0.03, "rev-vdW-DF2_prefactor_over_the_top_at_300_°C_per_s": "1.6e+11", "log10_rate_constant_per_s": {"rev-vdW-DF2": [4.9, 6.0, 6.8], "r²SCAN+rVV10": [3.5, 4.8, 5.8], "optB88-vdW": [4.1, 5.3, 6.2], "RPBE": [3.1, 4.5, 5.5], "range": [1.8, 1.5, 1.3], "range_without_RPBE": [1.4, 1.2, 1.0]}}, "backward": {"rev-vdW-DF2_zero_point_change_to_the_top_eV": -0.01, "rev-vdW-DF2_prefactor_over_the_top_at_300_°C_per_s": "2.5e+12", "log10_rate_constant_per_s": {"rev-vdW-DF2": [-3.0, -0.3, 1.6], "r²SCAN+rVV10": [-4.7, -1.7, 0.4], "optB88-vdW": [-3.7, -0.9, 1.1], "RPBE": [-4.2, -1.3, 0.7], "range": [1.7, 1.4, 1.2], "range_without_RPBE": [1.7, 1.4, 1.2]}}, "from_the_gas": {"about": "Of an ideal gas that is trapped at every collision, and then either leaves or takes this step, on 15 sites a nm². It assumes a free way to where the path begins, which may be a ready hole in the layer, so the real chance may be orders of magnitude lower.", "collisions_per_site_and_s_at_10_Pa": [9900.0, 9000.0, 8300.0], "log10_chance_per_collision_if_the_way_in_is_free": {"rev-vdW-DF2": [-5.8, -5.3, -5.0], "r²SCAN+rVV10": [-7.4, -6.6, -6.1], "optB88-vdW": [-5.6, -5.1, -4.8], "RPBE": [-14.4, -12.4, -11.0], "range": [8.8, 7.3, 6.2], "range_without_RPBE": [1.8, 1.5, 1.3]}}}, "in_rev-vdW-DF2": {"apart": {"SiH3Cl*": "it lies clear of the slab", "Cl*": "Cl to 1 Si", "SiH3*": "Si to 1 Si"}, "along_the_path": {"before": {"eV_against_the_top_on_the_structures_mesh": -0.58, "parting_Si1–Cl5_Å": 2.08, "bonded": "it lies clear of the slab"}, "top": {"eV_against_the_top_on_the_structures_mesh": 0.0, "parting_Si1–Cl5_Å": 2.34, "bonded": "Si to 1 Si; Cl to 1 Si"}, "after": {"eV_against_the_top_on_the_structures_mesh": -1.39, "parting_Si1–Cl5_Å": 4.2, "bonded": "Si to 1 Si; Cl to 1 Si"}}, "at_the_top": {"bonds_to_the_slab_Å": {"Si1–Si(s)": [2.77], "Cl5–Si(s)": [2.62]}, "own_bonds_Å": {"Si1–H2": 1.5, "Si1–H3": 1.5, "Si1–H4": 1.5, "Si1–Cl5": 2.34}, "bader_charge_e": -0.26, "bader_charges_e": {"Si1": 2.32, "H2": -0.63, "H3": -0.62, "H4": -0.65, "Cl5": -0.68}, "work_function_eV": {"the_layer_alone": 4.27, "with_it": 4.47}, "wavenumbers_cm-1": "174i 74 78 115 155 187 327 571 687 723 773 941 1973 2090 2125", "to_the_nearest_spectators_Å": ["Cl5–H(l) 2.77", "Cl5–H(l) 2.77", "Cl5–H(l) 4.73"], "structure_Å": "Si1 0.00 0.00 2.03; H2 1.11 1.00 1.98; H3 -1.08 -0.62 1.19; H4 0.06 -0.70 3.35; Cl5 -1.48 1.77 2.44; Si(s) 1.46 -1.15 -0.02; Si(s) -1.79 2.09 -0.15; H(l) -4.15 1.03 2.30; H(l) -0.70 4.43 2.35; H(l) -4.80 5.14 2.51"}}, "notes": ["Some of the clean face's values are from a cell of another width.", "In RPBE the reactant lies above the free molecule at this structure, so barriers and rates from that state mean little there."], "doubts": ["Some of these results are doubtful; see the notes after them."], "notes_on_the_results": {"doubts": ["In rev-vdW-DF2 2 of 4 starts of Cl* didn't stay as they were. The lowest of those bonded to a spectator, or changed or pushed off one, 0.06 eV below the given state, which may be short-lived.", "In rev-vdW-DF2 1 of 4 starts of SiH3* didn't stay as they were. The lowest of those bonded to a spectator, or changed or pushed off one, 0.07 eV below the given state, which may be short-lived."]}, "run_times": ["a search for a fragment's layers with the learned potential PET-MAD (172 atoms): 1,796 s on 16 vCPUs (AMD EPYC).", "anneals by molecular dynamics, and relaxations with a learned potential, and not DFT (148 atoms): 67 s on one shared H100.", "relaxations with a learned potential, and not DFT (148 atoms): 3 s on one shared H100.", "rev-vdW-DF2 relaxation of a slab in our DFT code, 4 runs (148 atoms): 180 to 809 s each on 16 vCPUs (AMD EPYC).", "rev-vdW-DF2 single point on a slab in our DFT code, with a search for lower electronic states, 3 runs (148 to 153 atoms): 31 to 280 s each on 16 vCPUs (AMD EPYC).", "a search for a fragment's poses with the learned potential PET-MAD (117 atoms): 269 s on 16 vCPUs (Intel Xeon).", "a search for a step's saddles with the learned potential PET-MAD, 2 runs (117 to 153 atoms): 1,195 to 3,348 s each on 16 vCPUs (AMD EPYC, Intel Xeon).", "a search for a fragment's poses among spectators with the learned potential PET-MAD (153 atoms): 857 s on 16 vCPUs (AMD EPYC).", "rev-vdW-DF2 search for a saddle and its ends in our DFT code, with the learned potential PET-MAD choosing the steps (153 atoms): 1,264 s on 16 vCPUs (AMD EPYC).", "r²SCAN+rVV10 single point on a slab in our DFT code, with a search for lower electronic states, 2 runs (148 to 153 atoms): 110 to 376 s each on 16 vCPUs (AMD EPYC, Intel Xeon).", "optB88-vdW single point on a slab in our DFT code, with a search for lower electronic states, 2 runs (148 to 153 atoms): 30 to 46 s each on 16 vCPUs (AMD EPYC).", "RPBE single point on a slab in our DFT code, with a search for lower electronic states, 2 runs (148 to 153 atoms): 30 to 46 s each on 16 vCPUs (AMD EPYC).", "rev-vdW-DF2 force constants of an adsorbate by finite differences in our DFT code (153 atoms): 505 s on 16 vCPUs (AMD EPYC)."]}